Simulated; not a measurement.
{"film": "amorphous Ga–Zn oxide (Ga:Zn = 5:1)", "defect": "one added H", "method": "Plane-wave PAW DFT in VASP 6.6.1, with the potentials In_d, Ga_d_GW, Zn, O and H, at 450 eV, in a periodic amorphous cell of about 72 metal atoms, made self-consistent at the one k-point (¼, ¼, ¼). Each run begins with a rough one in PBEsol, which in a charged cell gives a BRMIX warning, as it starts from neutral atoms. Every run is a single point at a structure that r²SCAN relaxed in our DFT code, in a cell that a learned potential had quenched. A defect's structure is a minimum from a search about one site. It needn't be the lowest there, nor its charge the stable one. The cell has one defect for about 100 O, and a uniform background cancels any charge. Its O are matched to the perfect film's by the least movement, which also names any vacant site, and a distance from the defect is from the nearest of that site and its H. r²SCAN and LAK are meta-GGAs, and HSE06 is a screened hybrid. A shift is a core electron's binding energy, as XPS sees it, less its element's mean in the perfect cell. An initial-state shift has no hole, and is that of the depth of r²SCAN's 1s level, for the metals too. A shift with the hole comes from the cost in total energy of taking an electron from one atom's O 1s, In 3d, Ga 2p or Zn 2p shell and out of the cell, while the valence electrons relax, without spin, and the atoms and the other core electrons are held. That cost less the 1s level's depth is set against its mean over eight O, or two atoms of that metal, drawn at random from the perfect cell, and the difference is added to the initial-state shift. A defect's cell is aligned with the perfect one on the levels of the half of the atoms that lie furthest from the defect. The atoms described are any hydroxyl's O, the nearest metal to any H on metal and, where electrons are trapped, the nearby metal or pair of metals whose spheres gain most s electrons in r²SCAN. Beside an H, those must also match the metals that hold the electrons in our DFT code. If that leaves no O or no metal, the most changed one is added, which is that within 4 Å whose 1s level the defect moves most, up or down. In, Ga and Zn count as bonded to O within 2.65, 2.35 and 2.5 Å, and to H within 2.45, 2.2 and 2.25, and H to O within 1.3.", "film's_making": "The film is modelled by 8 cubic, periodic and stoichiometric cells of 174 atoms, with no surface and no hydrogen of their own. A learned potential cooled each from a melt, at 10 K/ps from 1,900 to 700 K, at no pressure. r²SCAN relaxed the cells to zero pressure, though a cube keeps a shear stress of about 1 GPa, and aged them: it put a vacancy (neutral, and +2) or a proton at each O, or a hydride beside each metal atom, relaxed, undid that and relaxed again, and kept any form that was over 0.04 eV lower with no O–O or metal–metal bond. A wider search can still find lower ones. A sputtered or ALD film isn't made so, and its structure may differ.", "known_errors": "An initial-state shift can have the wrong sign beside a defect: in our first 450 or so defects, r²SCAN's hole added 0.4 to 1.0 eV at a hydroxyl, and took 0.3 to 1.0 eV from a metal with trapped electrons, 0.2 ± 0.1 from a hydride's metal and 0.1 ± 0.2 from an O beside a vacancy. Beside a charged defect that was alone, with no free carriers, the shifts would be roughly 0.2 eV higher for each positive charge and lower for each negative one, which can be 100% of them, and that isn't added. The few drawn atoms leave the zero of the shifts with a hole unsure by about 0.04 eV, or 8% of a shift of 0.5 eV. In five defects' cells, a cutoff of 600 eV or four k-points moved r²SCAN's shifts by at most 0.01 eV, or 2% of their mean size. Between gases, such shifts were within about 5% of those of PySCF with all electrons, though each metal had only two or three gases. No larger cell was tried, and no second code has repeated a film.", "lab_check": "Against hydroxyls' measured O 1s shifts in eight crystalline hydroxides and oxyhydroxides, r²SCAN's were 14% (0.16 eV) off on average, mostly too small, which passes our bar of 25%. LAK's and HSE06's were 12% off. In amorphous InGaZnO₄, ZnGa₂O₄ and ZnAl₂O₄, seven separations of O 1s from a metal's line, less the same in that metal's own oxide, were 92% (0.23 eV) off in r²SCAN, which misses that bar, though the sources themselves scatter by 0.1 to 0.3 eV. The shifts of metal–metal bonds in GaSe and InSe had the right sign and were 33% too small, but are too few for a test. No shift at a vacancy or a hydride was checked.", "series": "XPS shifts: added H atoms in amorphous Ga–Zn oxide (Ga:Zn = 5:1)", "cell": {"name": "cell 8, site 132", "atoms_with_no_defect": "Ga60 Zn12 O102", "side_Å": 12.8, "film's_density_g/cm³": 5.2}, "charge": "−1", "hydrogen_is": "H on metal", "atoms_within_4_Å_of_the_defect_or_described_below,_by_their_numbers_in_this_cell,_xyz_in_Å": "H 174: 0.00 0.00 0.00; Zn 70: 0.10 -0.37 1.64; Ga 50: -0.38 -1.45 -0.85; O 165: -0.76 -2.24 0.90; O 156: 0.14 2.53 0.15; O 167: 0.36 -0.54 -2.48; O 119: 2.60 0.41 -0.47; O 132: -2.32 -1.09 -0.78; O 131: 1.45 -2.15 -0.83; Zn 66: 1.55 2.05 -1.18; O 142: 1.47 0.92 2.25; O 87: -1.59 0.23 2.57; Ga 56: 2.34 -0.81 -1.83; Ga 11: -1.56 2.64 -0.58; Ga 6: 0.74 2.57 1.89; Ga 59: -2.67 -2.10 0.81; O 130: -2.57 1.75 -1.81; Ga 39: -3.29 0.09 -1.77; O 116: 0.26 -1.71 3.32; O 104: -0.81 -2.91 -2.23; Ga 21: -2.14 1.95 2.47; O 98: 0.54 2.56 -2.79; O 139: -2.64 2.73 0.92", "about_this_form": ["This form came from a search for H on metal, which usually isn't the lowest at this charge: in r²SCAN a hydroxyl beside a metal–metal bond is often lower."], "atoms": [{"line": "O 1s of atom 165", "is": "the most changed O within 4 Å", "neighbours_(and_how_many_O_each_metal_has)": "Ga at 1.92 Å (5 O), Ga at 1.96 Å (5 O), Zn at 1.96 Å (4 O), Zn at 2.18 Å (4 O)", "from_the_defect_Å": 2.53, "in_the_perfect_film": "Ga at 1.90 Å (5 O), Zn at 1.96 Å (4 O), Ga at 2.01 Å (5 O), Zn at 2.10 Å (5 O)", "moved_from_there_Å": 0.37, "initial-state_shift_in_r²SCAN_eV": -0.68, "of_which_the_change_from_the_perfect_film_eV": -0.89, "shift_with_the_hole_eV": {"r²SCAN": -0.86, "LAK": -0.9, "HSE06": -0.9}}, {"line": "Zn 2p of atom 70", "is": "the nearest metal to an H on metal", "neighbours": "O at 1.98, 2.02, 2.16 and 2.18 Å; H at 1.68 Å; nearest metal Ga at 2.75 Å", "from_the_defect_Å": 1.68, "in_the_perfect_film": "O at 1.89, 1.96, 2.00 and 2.08 Å; nearest metal Ga at 2.83 Å", "moved_from_there_Å": 0.25, "initial-state_shift_in_r²SCAN_eV": 0.08, "of_which_the_change_from_the_perfect_film_eV": -0.33, "shift_with_the_hole_eV": {"r²SCAN": -0.12, "LAK": -0.12, "HSE06": -0.15}}], "other_atoms_within_4_Å": {"columns": "the atom (and its neighbours), its distance from the defect in Å, its initial-state shift in r²SCAN, and the change in that from the perfect film, in eV", "rows": ["Ga 50 (5 O and 1 H, was 5 O) 1.73 -0.38 -0.42", "O 156 (Ga2Zn) 2.54 -0.02 -0.27", "O 167 (Ga4, was Ga3) 2.56 -0.28 -0.21", "O 119 (Ga2Zn) 2.67 -0.52 -0.09", "O 132 (Ga3) 2.68 -0.34 -0.31", "O 131 (Ga3) 2.72 -0.39 -0.10", "Zn 66 (4 O) 2.82 -0.20 -0.07", "O 142 (Ga2Zn) 2.84 -0.29 -0.35", "O 87 (Ga2Zn) 3.03 -0.34 -0.08", "Ga 56 (5 O) 3.08 0.02 -0.06", "Ga 11 (4 O) 3.12 -0.28 0.04", "Ga 6 (4 O) 3.28 -0.10 -0.18", "Ga 59 (5 O) 3.49 -0.26 -0.31", "O 130 (Ga2Zn) 3.59 -0.50 0.01", "Ga 39 (4 O) 3.74 -0.50 -0.06", "O 116 (Ga2Zn2) 3.74 0.22 -0.18", "O 104 (Ga3) 3.75 -0.04 -0.26", "Ga 21 (4 O) 3.81 -0.01 0.00", "O 98 (Ga2Zn) 3.83 -0.42 -0.05", "O 139 (Ga2Zn) 3.91 -0.04 0.01"]}, "initial-state_shifts_in_r²SCAN_of_the_cell's_102_O": {"mean_change_from_the_perfect_film_of_the_13_within_4_Å_eV": -0.21, "greatest_eV": {"here": 0.9, "at_the_same_sites_in_the_perfect_film": 0.89}, "number_over_+0.8_eV": {"here": 1, "at_the_same_sites_in_the_perfect_film": 2}}, "rough_addition_to_the_shifts_beside_the_defect_if_it_were_alone,_with_no_background_or_free_carriers,_as_a_point_charge_in_the_film's_calculated_static_permittivity_eV": -0.24, "mean_seconds_for_one_hole_on_16_vCPUs,_with_the_last_two_starting_from_r²SCAN's_orbitals": {"the start in PBEsol": 350, "r²SCAN": 432, "LAK": 456, "HSE06": 3374}, "run_times": ["r²SCAN ground state, with core levels and field gradients, in VASP, 2 runs (174 to 175 atoms): 438 to 838 s each on 16 vCPUs (Intel Xeon).", "single points with a core hole in r²SCAN, then LAK, then HSE06, in VASP, 2 runs (175 atoms): 4,175 to 5,053 s each on 16 vCPUs (AMD EPYC).", "LAK ground state, with core levels and field gradients, in VASP (175 atoms): 689 s on 16 vCPUs (AMD EPYC).", "HSE06 ground state, with core levels and field gradients, in VASP (175 atoms): 3,937 s on 16 vCPUs (Intel Xeon)."]}